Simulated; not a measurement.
{"formula": "Pt5ZnGe", "space_group": "P4/mmm", "property": "relaxed structure and formation energy", "method": {"name": "r²SCAN", "program": "our DFT code", "known_error": "On alloys and other crystals with few anions or none in our tests, it missed measured formation enthalpies by 0.05 eV per atom and volumes by 1.5% on average. Its competing phases and elements may have used one too. Put on one zero, their energies agreed within 0.13 meV per atom in nine of ten, but about one magnetic run in fifty ended in another state."}, "notes": ["A learned potential took the relaxation's first steps, and DFT finished it. No distortion of lower symmetry was looked for, except any that an order of spins or orbitals brings, so the crystal may be unstable against one.", "The values with spin–orbit coupling rest on a further run, with no atom moved. All the others leave it out. In our tests on six compounds, our DFT code and VASP differed by 0.01 eV per atom on average in the coupling's effect on the formation energy.", "The hull is built from a list of measured and predicted phases of these elements, in the same method. Most of those were relaxed by a learned potential and then loosely by DFT, which in a few left the potential's cell as it was.", "In our tests the cohesive energies of 22 transition metals missed by 0.4 eV per atom on average, and a compound carries its elements' errors in proportion.", "The states at the Fermi level are averaged over about 0.1 eV.", "A label such as Pt1 counts that element's sites, in the structure's order.", "The formation energy is relative to fcc Pt, hcp Zn and diamond Ge.", "Our list of phases has no other structure of this formula, so none was compared."], "values": {"formation_energy_eV_per_atom": -0.376, "energy_above_hull_meV_per_atom": 16, "cohesive_energy_eV_per_atom": 5.2, "band_gap_eV": 0.0, "states_at_fermi_level_per_eV_per_atom": 0.61, "unenhanced_sommerfeld_coefficient_mJ_per_K2_per_mol_of_atoms": 1.44, "density_g_per_cm3": 16.91, "volume_Å3_per_atom": 15.62, "magnetic_order": "none", "formation_energy_with_spin_orbit_eV_per_atom": -0.344, "band_gap_with_spin_orbit_eV": 0.0, "states_at_fermi_level_with_spin_orbit_per_eV_per_atom": 0.63, "dimensions_of_bonding": 3, "is_polar": false, "nearest_neighbours_Å": {"Pt–Ge": 2.53, "Pt–Zn": 2.76}, "neighbours": {"Pt1": "4 Zn at 2.76 Å and 8 Pt at 2.78 Å [cuboctahedron]", "Pt2": "2 Ge at 2.53 Å, 7 Pt (4 at 2.76, 2 at 2.78 and 1 at 3.20 Å) and 2 Zn at 2.78 Å", "Zn": "12 Pt (4 at 2.76 and 8 at 2.78 Å) [cuboctahedron]", "Ge": "8 Pt at 2.53 Å [cube]"}, "shortest_distances_of_other_pairs_Å": {"Zn–Zn": 3.91, "Ge–Ge": 3.91}, "lowest_mixture_of_other_formulas": [{"formula": "Pt3Zn", "space_group": "Pm-3m", "share_of_atoms": 0.571, "formation_energy_eV_per_atom": -0.364, "structure_is_from": "the Materials Project"}, {"formula": "Pt2Ge", "space_group": "I4/mmm", "share_of_atoms": 0.429, "formation_energy_eV_per_atom": -0.428, "structure_is_by_analogy": true}], "energy_above_that_mixture_meV_per_atom": 16}, "structure": {"cell": {"a": 3.906, "c": 7.167}, "sites": [["Pt", "1a", 0, 0, 0], ["Pt", "4i", 0, 0.5, 0.2765], ["Zn", "1c", 0.5, 0.5, 0], ["Ge", "1b", 0, 0, 0.5]], "relaxed_in": "r²SCAN", "before_relaxation": {"source": "a calculated one from the Open Quantum Materials Database", "space_group": "P4/mmm", "cell": {"a": 3.947, "c": 7.214}, "sites": [["Pt", "1a", 0, 0, 0], ["Pt", "4i", 0, 0.5, 0.2763], ["Zn", "1c", 0.5, 0.5, 0], ["Ge", "1b", 0, 0, 0.5]]}}, "notes_on_the_results": {"notes": ["The relaxed crystal is itself among the listed phases, one from OQMD.", "No lower state came from starting with parallel or opposed spins."]}, "run_times": {"relaxation_and_ground_state": ["The learned potential PET-MAD, first guess at the structure, which DFT may not use (7 atoms): 21 s on 4 vCPUs (AMD EPYC).", "Our DFT code, r²SCAN single point, 11 runs: from 9 s (7 atoms, 392 k-points, light settings) to 20 s (14 atoms, 196 k-points, spin-polarised, light settings) on 4 vCPUs (AMD EPYC), summing to 2.4 min.", "Our DFT code, r²SCAN single point (14 atoms, 147 k-points, spin-polarised, light settings): 11 s on 16 vCPUs (AMD EPYC).", "Our DFT code, r²SCAN relaxation (7 atoms, 384 k-points, 6 steps): 22 s on 4 vCPUs (AMD EPYC).", "Our DFT code, r²SCAN relaxation (7 atoms, 810 k-points, 4 steps): 11 s on 16 vCPUs (AMD EPYC).", "Our DFT code, r²SCAN single point with band energies (7 atoms, 392 k-points, bands at 205 k-points): 18 s on 4 vCPUs (AMD EPYC).", "Our DFT code, r²SCAN single point with density of states (7 atoms, 216 k-points, 1,728-point k-mesh for the density of states): 17 s on 4 vCPUs (AMD EPYC).", "Our DFT code, r²SCAN+SOC single point with density of states (7 atoms, 216 k-points, 1,728-point k-mesh for the density of states): 15 s on 16 vCPUs (AMD EPYC).", "Together these used 25 vCPU-minutes."]}}